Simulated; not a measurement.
{"material": "amorphous SiO₂/largely crystalline HfO₂ with an oxide layer of 75% Ge and 25% B", "family": "dipole layers between amorphous silica and largely crystalline hafnia", "design": {"dopant": "Ge", "codopant": "B", "share": 25}, "added_cations_1e14_per_cm2": {"B": 1.81, "Ge": 5.44}, "method": "Learned potentials made this structure. NEP89 quenched the two films, and PET-MAD relaxed them, and then, with every mass set to 25 u, melted the middle of the stack at 5000 K, held it at 3200 K for 4.5 ps, cooled it to 1400 K in 9 ps and then to 100 K, and relaxed it. r²SCAN at 500 eV (PAW, Γ point, dipole correction) then relaxed it for up to 12 steps, towards 0.12 eV/Å. Atoms tagged 0 stayed where the potentials put them, and those tagged 2 moved as one body. The undoped stacks' and crystalline oxides' values were calculated beforehand in the DFT code, with the same PAW files. A threshold shift is the vacuum step of a blank, which is the same stack with a layer of HfO₂, less this stack's.", "check_against_measurements": "This method missed its check: for six elements, differences between mean shifts were 0.32 V off, where 0.25 was allowed and predicting no change gives 0.44. That supports a large change's direction, and not its size. The other quantities are unchecked. No measured shift was compared for B. No measured shift was compared for Ge.", "limits": "There is no silicon channel, gate metal or fixed charge, and the layer was put at the interface by hand. The potentials have no explicit long-range electrostatics. PET-MAD's energies favour large dipoles more than r²SCAN's do, so it probably exaggerates differences between layers. The slab's free faces can set its gap. The melt's height is fixed by an assumed volume for each oxide, which the added thickness mostly repeats.", "note": "This is one small glass. Its step scatters from glass to glass by 0.6 to 1.2 V, depending on the layer, so only the mean of many is a prediction. A state's shares are as the DFT code divides it among the atoms, and another division would give other shares.", "zero_of_the_shifts": "The blank only adds HfO₂ to HfO₂, which should shift nothing, yet its vacuum step lies 0.26 ± 0.05 V from that of the stack with no layer, for an unknown cause. So the zero of these shifts is unsure by about that much, and those from the blank were mostly more negative than the measured ones. This layer's mean shift is negative from the blank and positive from the stack with no layer, so the calculation doesn't show which way it moves a threshold.", "threshold_shift_of_all_cells_V": {"mean": -0.161, "standard_error": 0.087, "cells": 124, "mean_from_the_stack_with_no_layer": 0.099}, "r2SCAN": {"vacuum_step_hafnia_less_silica_eV": -1.284, "slab_gap_eV": 3.79, "highest_filled_state_shares": {"O": 0.95, "Si": 0.0, "Hf": 0.05, "B": 0.0, "Ge": 0.0}, "lowest_empty_state_shares": {"O": 0.59, "Si": 0.04, "Hf": 0.11, "B": 0.01, "Ge": 0.25}, "threshold_shift_V": -1.101, "largest_force_left_eV_per_angstrom": 0.726, "dopants": {"B": {"effective_coordination_number": 2.99, "oxygen_bond_angstrom": 1.38, "share_of_its_oxygens_on_Si": 0.0, "share_of_its_oxygens_on_Hf": 0.67}, "Ge": {"effective_coordination_number": 3.96, "oxygen_bond_angstrom": 1.771, "share_of_its_oxygens_on_Si": 0.21, "share_of_its_oxygens_on_Hf": 0.71}}, "Si_O_Si_bridges": 44, "oxygens_on_one_Si": 8, "O_O_bonds": 0}, "structure_from_the_learned_potentials": {"cell_angstrom": [10.5, 10.5, 29.0], "elements": "O Si Si Si O O O Si O O O Si Si O Si O Si Si Si O Si O O Si O O O Si Si O O O O O Si O O Si O O Si O O O O Si O O Si O O O O Si O Si O O O Si Si O O Si O O O O O O O O Hf O O Hf O O O O Hf O O Hf Hf O Hf O O O Hf O Hf O O O O O Hf O Hf O O O Hf O O Hf O O Hf Hf O O Hf O O O O Hf Hf O O O O Hf O Hf O O Hf O O O Hf O O O Hf O Hf O O Hf O B O O O Ge O O O O O B O O O Ge Ge O O Ge Ge Ge O", "tags": "11100011111001000110111001011001110001011000001100101011000001110010000121212211121221122211111221212111221211112122221122111122221211222222112111111111111111111111111", "positions_angstrom": [[4.123, 2.251, 11.657], [4.383, 3.824, 11.357], [6.291, 7.435, 9.185], [1.159, 3.825, 5.966], [6.919, 7.622, 5.982], [6.469, 1.469, 6.203], [10.261, 4.16, 9.935], [9.133, 3.548, 10.941], [0.728, 5.828, 15.726], [2.755, 7.278, 14.398], [4.844, 2.86, 14.449], [8.874, 3.632, 6.291], [10.361, 4.846, 8.467], [8.047, 2.77, 10.018], [3.841, 4.795, 5.77], [1.033, 4.197, 7.553], [7.846, 0.888, 6.88], [7.548, 1.237, 9.941], [3.777, 9.289, 10.091], [4.77, 3.497, 5.371], [6.949, 5.546, 11.641], [0.382, 0.529, 10.647], [0.925, 1.566, 16.283], [8.081, 8.376, 6.865], [1.217, 0.791, 8.203], [8.407, 4.793, 11.693], [1.856, 8.238, 7.383], [6.2, 1.97, 14.297], [0.961, 10.172, 9.422], [8.982, 2.022, 6.585], [10.392, 9.069, 8.835], [5.907, 4.302, 11.456], [2.928, 4.549, 15.237], [5.041, 8.237, 9.927], [2.26, 1.358, 7.1], [3.602, 4.779, 7.369], [3.718, 9.927, 8.593], [9.744, 0.769, 11.75], [2.317, 4.683, 5.177], [8.327, 0.357, 11.063], [5.12, 0.993, 11.615], [7.567, 8.204, 8.425], [1.594, 2.268, 5.951], [10.159, 4.002, 5.34], [4.715, 6.122, 5.448], [6.066, 3.047, 6.254], [3.605, 4.469, 12.645], [5.977, 1.119, 10.262], [0.318, 7.854, 7.859], [0.245, 6.421, 8.633], [2.126, 9.241, 10.162], [8.157, 9.908, 6.324], [2.938, 10.138, 14.396], [4.162, 3.597, 8.311], [9.711, 2.402, 11.979], [3.439, 3.566, 14.009], [7.372, 3.883, 5.73], [3.384, 2.216, 7.912], [7.768, 0.681, 8.466], [3.17, 9.232, 7.217], [5.41, 7.195, 6.458], [3.906, 4.073, 9.835], [6.93, 6.471, 10.303], [9.795, 9.22, 14.245], [5.585, 6.609, 7.973], [2.811, 0.039, 6.324], [4.219, 10.15, 11.441], [9.612, 7.793, 6.738], [8.996, 4.578, 7.614], [4.389, 8.449, 6.526], [5.712, 3.369, 7.826], [1.527, 3.641, 17.678], [4.201, 0.038, 23.394], [3.999, 1.554, 18.948], [5.673, 0.04, 22.009], [7.937, 7.011, 19.528], [2.908, 8.796, 23.766], [8.193, 7.038, 21.815], [7.515, 2.947, 14.215], [4.883, 6.746, 15.995], [2.013, 10.21, 16.195], [8.196, 3.539, 21.816], [5.942, 0.207, 18.209], [4.201, 3.539, 23.397], [6.785, 5.292, 22.3], [8.472, 6.479, 17.669], [10.117, 5.495, 17.686], [5.668, 7.04, 22.007], [0.102, 1.789, 23.817], [0.101, 8.79, 23.819], [4.866, 8.563, 17.62], [9.56, 3.746, 16.301], [0.419, 1.948, 18.367], [9.767, 7.628, 13.768], [1.372, 0.091, 18.235], [2.947, 0.04, 21.808], [5.349, 8.788, 23.822], [1.424, 6.619, 17.926], [9.453, 3.539, 23.397], [4.67, 4.471, 19.962], [1.534, 5.294, 22.295], [9.206, 1.582, 19.328], [2.115, 2.633, 14.036], [6.465, 0.986, 15.55], [1.538, 1.791, 22.294], [0.417, 7.042, 22.004], [8.255, 9.39, 14.752], [6.788, 1.789, 22.302], [8.458, 10.454, 17.488], [7.248, 5.287, 20.219], [1.099, 3.427, 15.574], [2.876, 6.326, 16.361], [5.673, 3.54, 22.01], [3.775, 5.096, 17.796], [1.537, 8.792, 22.292], [0.422, 0.041, 22.003], [0.099, 5.291, 23.819], [5.346, 5.29, 23.823], [6.504, 8.698, 16.403], [2.763, 10.447, 19.694], [9.451, 7.04, 23.396], [8.199, 0.033, 21.816], [10.004, 6.727, 19.543], [6.674, 3.977, 18.091], [6.815, 1.842, 20.188], [7.667, 0.222, 19.384], [2.945, 3.542, 21.812], [9.456, 0.037, 23.396], [8.159, 5.292, 23.77], [8.162, 1.792, 23.771], [2.927, 3.794, 19.487], [2.905, 5.295, 23.766], [4.14, 9.148, 19.358], [7.304, 8.842, 20.021], [6.786, 8.79, 22.3], [2.941, 7.049, 21.81], [0.42, 3.542, 22.004], [2.909, 1.792, 23.765], [4.198, 7.041, 23.395], [5.349, 1.789, 23.822], [6.416, 7.196, 14.81], [1.68, 2.013, 20.005], [8.159, 8.789, 23.773], [7.944, 3.446, 19.627], [0.391, 9.366, 15.403], [2.371, 7.012, 13.082], [1.36, 6.155, 12.805], [5.376, 8.646, 13.849], [1.569, 8.655, 20.145], [0.123, 6.142, 14.049], [9.951, 4.508, 13.916], [10.004, 10.325, 13.054], [7.677, 5.665, 15.272], [6.048, 1.071, 12.943], [3.021, 7.88, 12.244], [4.691, 0.772, 18.041], [3.0, 8.362, 16.831], [5.857, 6.896, 18.59], [1.794, 5.369, 20.159], [5.443, 5.156, 18.539], [7.444, 10.158, 16.132], [9.754, 3.981, 18.931], [3.982, 0.164, 17.024], [3.709, 8.814, 13.637], [8.473, 4.195, 14.95], [1.236, 7.013, 19.658], [6.605, 6.381, 12.958]]}, "structure_after_r2SCAN": {"cell_angstrom": [10.5, 10.5, 29.0], "elements": "O Si Si Si O O O Si O O O Si Si O Si O Si Si Si O Si O O Si O O O Si Si O O O O O Si O O Si O O Si O O O O Si O O Si O O O O Si O Si O O O Si Si O O Si O O O O O O O O Hf O O Hf O O O O Hf O O Hf Hf O Hf O O O Hf O Hf O O O O O Hf O Hf O O O Hf O O Hf O O Hf Hf O O Hf O O O O Hf Hf O O O O Hf O Hf O O Hf O O O Hf O O O Hf O Hf O O Hf O B O O O Ge O O O O O B O O O Ge Ge O O Ge Ge Ge O", "tags": "11100011111001000110111001011001110001011000001100101011000001110010000121212211121221122211111221212111221211112122221122111122221211222222112111111111111111111111111", "positions_angstrom": [[4.039, 2.333, 11.595], [4.361, 3.896, 11.295], [6.284, 7.464, 9.172], [1.159, 3.825, 5.966], [6.919, 7.622, 5.982], [6.469, 1.469, 6.203], [10.295, 4.184, 9.934], [9.104, 3.626, 10.873], [0.728, 6.196, 15.169], [2.838, 7.583, 13.847], [4.993, 3.164, 14.406], [8.874, 3.632, 6.291], [10.361, 4.846, 8.467], [8.035, 2.855, 9.928], [3.841, 4.795, 5.77], [1.033, 4.197, 7.553], [7.846, 0.888, 6.88], [7.484, 1.339, 9.881], [3.741, 9.24, 10.123], [4.77, 3.497, 5.371], [6.904, 5.569, 11.65], [0.254, 0.612, 10.561], [0.631, 1.845, 15.69], [8.081, 8.376, 6.865], [1.217, 0.791, 8.203], [8.398, 4.89, 11.596], [1.856, 8.238, 7.383], [6.343, 2.316, 14.089], [0.909, 10.219, 9.405], [8.982, 2.022, 6.585], [10.392, 9.069, 8.835], [5.911, 4.293, 11.4], [2.889, 4.873, 14.983], [5.095, 8.337, 9.865], [2.26, 1.358, 7.1], [3.602, 4.779, 7.369], [3.718, 9.927, 8.593], [9.647, 0.895, 11.669], [2.317, 4.683, 5.177], [8.208, 0.48, 11.049], [5.098, 1.138, 11.548], [7.567, 8.204, 8.425], [1.594, 2.268, 5.951], [10.159, 4.002, 5.34], [4.715, 6.122, 5.448], [6.066, 3.047, 6.254], [3.619, 4.616, 12.54], [5.903, 1.28, 10.171], [0.318, 7.854, 7.859], [0.245, 6.421, 8.633], [2.087, 9.392, 10.195], [8.157, 9.908, 6.324], [3.065, 10.323, 13.922], [4.162, 3.597, 8.311], [9.657, 2.506, 11.931], [3.561, 3.793, 13.96], [7.372, 3.883, 5.73], [3.384, 2.216, 7.912], [7.768, 0.681, 8.466], [3.17, 9.232, 7.217], [5.41, 7.195, 6.458], [3.878, 4.151, 9.793], [6.85, 6.539, 10.358], [9.822, 9.312, 14.031], [5.585, 6.609, 7.973], [2.811, 0.039, 6.324], [4.293, 10.213, 11.448], [9.612, 7.793, 6.738], [8.996, 4.578, 7.614], [4.389, 8.449, 6.526], [5.712, 3.369, 7.826], [1.303, 3.836, 17.277], [3.719, 0.615, 22.892], [3.67, 2.085, 18.544], [5.192, 0.616, 21.507], [7.471, 7.608, 19.032], [2.427, 9.373, 23.264], [7.712, 7.615, 21.312], [7.508, 3.422, 13.708], [4.838, 6.858, 15.61], [1.995, 10.714, 15.6], [7.715, 4.116, 21.314], [5.675, 0.774, 17.843], [3.72, 4.116, 22.894], [6.304, 5.869, 21.798], [7.808, 7.284, 17.029], [9.514, 6.285, 16.902], [5.187, 7.617, 21.504], [-0.38, 2.365, 23.315], [-0.38, 9.367, 23.317], [4.664, 9.209, 17.405], [9.555, 3.947, 15.857], [0.078, 2.222, 17.729], [9.831, 7.867, 13.264], [1.163, 0.512, 17.652], [2.466, 0.617, 21.306], [4.867, 9.365, 23.32], [0.971, 7.195, 17.313], [8.971, 4.116, 22.895], [4.212, 4.955, 19.493], [1.053, 5.87, 21.793], [8.827, 2.304, 18.736], [2.374, 2.696, 14.056], [6.964, 1.459, 15.314], [1.057, 2.368, 21.791], [-0.064, 7.619, 21.502], [8.335, 9.336, 14.729], [6.307, 2.366, 21.8], [8.378, 10.641, 17.361], [6.783, 5.871, 19.718], [1.077, 3.766, 15.219], [2.683, 6.839, 15.9], [5.191, 4.117, 21.508], [3.274, 5.68, 17.44], [1.056, 9.368, 21.79], [-0.06, 0.618, 21.501], [-0.382, 5.867, 23.317], [4.865, 5.867, 23.32], [6.166, 9.256, 16.041], [2.386, 11.017, 19.247], [8.969, 7.617, 22.894], [7.718, 0.61, 21.314], [9.496, 7.55, 18.845], [6.204, 4.557, 17.576], [6.453, 2.439, 19.703], [7.368, 0.804, 19.064], [2.464, 4.118, 21.31], [8.974, 0.614, 22.894], [7.678, 5.869, 23.268], [7.68, 2.368, 23.269], [2.439, 4.32, 19.067], [2.424, 5.872, 23.264], [3.828, 9.782, 19.058], [6.773, 9.401, 19.558], [6.305, 9.366, 21.798], [2.46, 7.626, 21.308], [-0.061, 4.119, 21.502], [2.428, 2.369, 23.263], [3.716, 7.618, 22.893], [4.868, 2.366, 23.32], [6.483, 7.406, 14.799], [1.217, 2.443, 19.521], [7.678, 9.366, 23.27], [7.536, 4.079, 19.076], [0.512, 9.45, 15.084], [2.519, 7.268, 12.538], [1.459, 6.492, 12.212], [5.585, 8.71, 13.51], [1.152, 9.201, 19.632], [0.243, 6.402, 13.479], [10.173, 4.708, 13.445], [9.898, 10.55, 13.005], [8.293, 6.078, 15.071], [6.037, 1.286, 12.856], [3.358, 8.015, 11.722], [4.418, 1.353, 17.654], [2.982, 8.815, 16.396], [5.367, 7.433, 18.23], [1.252, 5.94, 19.633], [4.968, 5.692, 18.091], [7.496, 10.382, 15.908], [9.111, 4.955, 18.23], [3.778, 0.776, 16.564], [3.96, 9.059, 13.173], [8.648, 4.482, 14.445], [0.751, 7.588, 19.033], [6.652, 6.247, 13.076]]}, "run_times": ["melt and quench of 2 cells with the learned potential PET-MAD, 64 runs (167 atoms): 2,628 to 5,734 s each on 4 vCPUs (AMD EPYC, Intel Xeon).", "r²SCAN relaxation, 127 runs (167 atoms): 89 to 947 s each on 16 vCPUs (AMD EPYC, Intel Xeon).", "HSE06 single point, 4 runs (167 atoms): 550 to 1,149 s each on 16 vCPUs (AMD EPYC, Intel Xeon)."]}